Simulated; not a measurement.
{"formula": "C20H15N3O2", "space_group": "P-1", "property": "refractive index and optical absorption", "method": {"name": "r²SCAN+rVV10 by independent particles, moved to HSE06's gap, without excitons, local fields, phonons or spin–orbit coupling", "program": "dft", "known_error": "In our tests on three crystals of molecules or rare-gas atoms the refractive index was 6 to 9% too high, partly because their relaxed cells are denser than the measured ones."}, "notes": ["Local fields, which are strong in a molecule or a molecular ion, would lower the index most along its bonds, and can halve the birefringence, though they hardly changed a carbonate's.", "The onsets rest on HSE06's gap, which is too narrow in such crystals, and leave out excitons, which lower a real edge and so take back much of that error, or reverse it. In our two tests, that gap lay 0.3 and 0.4 eV above the measured edge of absorption.", "The remaining notes are on the crystal's structure and ground state.", "In a crystal of molecules, the gap in r²SCAN+rVV10 was typically 35 to 45% narrower than by G₀W₀ in our tests."], "values": {"refractive_index_at_long_wavelengths": 1.85, "electronic_permittivity": 3.44, "refractive_index_at_589_nm": 1.94, "refractive_index_at_589_nm_by_polarisation": {"at 45° from c": 1.75, "at 40° from b": 1.86, "at 22° from a": 2.17}, "birefringence_at_long_wavelengths": 0.364, "birefringence_at_589_nm": 0.417, "abbe_number": 13, "onset_of_direct_absorption_at_1_per_μm_eV": 3.29, "onset_above_band_gap_eV": 0.03, "onset_of_direct_absorption_at_10_per_μm_eV": 3.66, "direct_absorption_at_589_nm_per_μm": 0, "efficiency_of_an_ideal_solar_cell_0.5_μm_thick_by_direct_absorption_percent": 2.1}, "structure": {"cell": {"a": 8.091, "b": 9.932, "c": 9.884, "alpha": 84.53, "beta": 85.12, "gamma": 78.4}, "sites": [["C", "2i", 0.0098, 0.1675, 0.1051], ["C", "2i", 0.0128, 0.9614, 0.8272], ["C", "2i", 0.0587, 0.3509, 0.6209], ["C", "2i", 0.0618, 0.2749, 0.5055], ["C", "2i", 0.0945, 0.7207, 0.5498], ["C", "2i", 0.1331, 0.9343, 0.1865], ["C", "2i", 0.1357, 0.7259, 0.9134], ["C", "2i", 0.1758, 0.9808, 0.7772], ["C", "2i", 0.213, 0.3483, 0.6826], ["C", "2i", 0.217, 0.2, 0.4518], ["C", "2i", 0.2283, 0.5727, 0.378], ["C", "2i", 0.2391, 0.6442, 0.4923], ["C", "2i", 0.2471, 0.5018, 0.0099], ["C", "2i", 0.2878, 0.961, 0.1374], ["C", "2i", 0.2958, 0.093, 0.0739], ["C", "2i", 0.2931, 0.7467, 0.8614], ["C", "2i", 0.3116, 0.8746, 0.7935], ["C", "2i", 0.3123, 0.4188, 0.8887], ["C", "2i", 0.3628, 0.2745, 0.6275], ["C", "2i", 0.3633, 0.2013, 0.5122], ["H", "2i", 0.0983, 0.7775, 0.6373], ["H", "2i", 0.0765, 0.4703, 0.8205], ["H", "2i", 0.1204, 0.8337, 0.2348], ["H", "2i", 0.1914, 0.0796, 0.7271], ["H", "2i", 0.203, 0.4308, 0.0894], ["H", "2i", 0.2178, 0.1422, 0.3638], ["H", "2i", 0.3417, 0.5123, 0.3304], ["H", "2i", 0.3604, 0.6377, 0.5339], ["H", "2i", 0.3498, 0.5425, 0.0459], ["H", "2i", 0.4011, 0.882, 0.1453], ["H", "2i", 0.4047, 0.6673, 0.8757], ["H", "2i", 0.4168, 0.1175, 0.0347], ["H", "2i", 0.4372, 0.8888, 0.7556], ["H", "2i", 0.4791, 0.2725, 0.6744], ["H", "2i", 0.4833, 0.144, 0.4723], ["O", "2i", 0.1047, 0.6084, 0.9837], ["O", "2i", 0.4578, 0.3525, 0.8814], ["N", "2i", 0.0854, 0.5745, 0.3227], ["N", "2i", 0.1634, 0.193, 0.0572], ["N", "2i", 0.1974, 0.4232, 0.7957]], "relaxed_in": "r²SCAN+rVV10", "starting_structure": "a measured one from the Crystallography Open Database"}, "ground_state": {"method": "r²SCAN+rVV10", "program": "dft", "energy_above_hull_meV_per_atom": 210, "magnetic_order": "none"}, "notes_on_the_results": {"notes": ["Every transition is moved up by 0.74 eV, which makes the least direct gap 3.27 eV, as in HSE06. That is also its band gap, to within 0.02 eV.", "The transition across r²SCAN+rVV10's least direct gap, at Γ, is weak: its Kane energy 2|p|²/m is 0.19 eV, as a mean over polarisations. The first transition at that point whose mean Kane energy is 1 eV or more lies 1.55 eV higher.", "Some polarisation reaches 1 per μm at 3.27 eV, and at 3.64 eV all of them do, a spread of 0.36 eV. The first polarisation lies at 36° from c and the last at 19° from a, 73° apart. In between, the strongest absorption falls back to 1.8 per μm, at 3.50 eV.", "Up to 10 eV, the mean ε₂, smoothed by 0.1 eV, has 6 peaks, of which the lowest in energy and the most prominent are 2.9 at 3.9 eV, 8.2 at 4.9 eV, 3.2 at 6.0 eV and 1.9 at 7.9 eV.", "The remaining notes are on the crystal's structure and ground state.", "Its volume ends 6% smaller than in the measured structure from which it began. The calculation leaves out thermal and zero-point expansion."]}, "run_times": {"this_property": ["HSE06 single point with band energies (80 atoms, 12 k-points, bands at 6 k-points): 63 s on 32 vCPUs (Intel Xeon).", "r²SCAN+rVV10 single point with independent-particle optics (80 atoms, 24 k-points, 12-point k-mesh for the optics, 311 bands, k·p interpolation between the k-points): 35 s on 16 vCPUs (AMD EPYC).", "r²SCAN+rVV10 single point with independent-particle optics (80 atoms, 24 k-points, 1 k-point for the optics, 111 empty bands): 55 s on 16 vCPUs (Intel Xeon).", "Together these used 58 vCPU-minutes."]}}